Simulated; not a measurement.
{"fragment": "SiH2Cl", "formula": "SiH2Cl", "face": "CoSi₂(110)", "about": "Part of a network of reactions for the thermal atomic layer deposition of CoSi2 on itself. The slab was cut from the crystal at rev-vdW-DF2's lattice (a = 5.349 Å), and is 7.6 Å thick, with its lowest 60% of atoms held and Co and Si outermost. In rev-vdW-DF2 its surface energy is 16% above that of the lowest face that was tried, (111), at chemical potentials midway between those of the film's equilibria with its two neighbouring solids. In rev-vdW-DF2's tests of this slab with Cl, CO and an adatom, a finer k-mesh than the energies' moved an energy of adsorption by up to 0.03 eV (1.8%), a wider cell (where the site was the same) by 0.02 eV (1.3%), and more held layers by 0.03 eV (1.8%), where the percentages are of those energies' mean size.", "method": "Plane-wave PAW DFT. rev-vdW-DF2 made the structures and vibrations, from starts that learned potentials proposed, and r²SCAN+rVV10, optB88-vdW and RPBE are single points on those structures. optB88-vdW is close kin to rev-vdW-DF2, so their agreement shows little, and RPBE has no dispersion, so it binds large fragments too weakly. A star marks what is adsorbed. Each fragment is alone in its cell on a clean face, where a film that grows is crowded and rough. Energies are electronic, with no zero-point energy unless they say so. The slab is Co30Si60, with its lowest 54 atoms held, in a cell of 1.21 nm² by 25 Å, with a dipole correction. Its k-mesh is 2×2 shifted for structures and 3×3 shifted for energies, which are extrapolated from a Gaussian smearing of 0.2 eV. Each energy had a search for lower electronic states. rev-vdW-DF2's also tested for a magnet, and the other methods have spin only where it found one. Free molecules and solids were relaxed in rev-vdW-DF2 too, in cells and meshes of their own, and each method has one cutoff for them and the slab. Atoms count as bonded within 1.22 times the sum of their covalent radii plus 0.1 Å, and hollows of different stacking aren't told apart. Wavenumbers are with the slab held still, so by the reduced mass the stretch of a bond to one of its atoms is too low, by up to about half where that atom is much the lighter.", "search": "The learned potential PET-MAD relaxed 40 starts, which were made by docking it at random sites. It then tried 16 changes to the lowest. Another learned potential relaxed 96 more starts. DFT relaxed 5 of the proposed structures.", "known_errors": ["Against 9 binding energies of H, O and small molecules on Ru, Rh and Ir, derived from measurements, the mean absolute error was 0.33 eV (29% of the mean size) in rev-vdW-DF2, 0.49 (43%) in r²SCAN+rVV10, 0.33 (29%) in optB88-vdW and 0.29 (25%) in RPBE. In rev-vdW-DF2, all of them were too strong. RPBE's error is mostly that of NH₃ and two alkanes, which it binds too weakly or not at all. In rev-vdW-DF2, 7 differences between them of over 0.2 eV (0.61 on average) were 25% off, and 100% had the right sign. So rev-vdW-DF2 missed our pass mark (0.2 eV and 25%, with differences under 50% off and 85% right in sign). Trends between faces are barely tested. No measured case had a halogen, a precursor or a large ligand, or was on Mo or a compound.", "A random 75 early fragments were searched again, about three times as hard and from another seed. In rev-vdW-DF2 that found a state over 0.1 eV lower (3% of a mean formation energy) in 6 of them, by at most 0.8 eV. The larger ones among them had had about 50 to 65 starts on PET-MAD, where later ones have 112."], "first_starts_that_became_something_else_on_PET-MAD": {"SiH2* + Cl*": 2}, "formation_energy_eV": {"reaction": "SiH4(g) + HCl(g) → SiH2Cl* + 1.5 H2(g)", "rev-vdW-DF2": -1.85, "r²SCAN+rVV10": -2.12, "optB88-vdW": -1.81, "RPBE": -1.19, "range": "0.93 eV, 53% of their mean size (0.31 eV without RPBE)", "signs": "agree"}, "in_rev-vdW-DF2": {"bonded": "Si to 1 Co and 1 Si; H to 1 Co", "bonds_to_the_slab_Å": {"Si1–Co(s)": [2.29], "Si1–Si(s)": [2.34], "H2–Co(s)": [1.59]}, "own_bonds_Å": {"Si1–H2": 1.69, "Si1–H3": 1.49, "Si1–Cl4": 2.08}, "bader_charge_e": -0.08, "bader_charges_e": {"Si1": 1.75, "H2": -0.46, "H3": -0.62, "Cl4": -0.75}, "work_function_eV": {"clean": 5.09, "with_it": 5.05}, "d_band_centre_of_the_bonded_atoms_when_clean_eV": -1.17, "largest_move_of_a_slab_atom_Å": 0.18, "wavenumbers_cm-1": "46 64 133 206 291 471 504 592 753 1090 1598 2165", "poses_and_their_eV_above_it_on_the_structures_mesh": [["Si to 1 Co and 1 Si; H to 1 Co", 0.0], ["Si to 1 Co; Cl to 1 Si", 0.31], ["Si to 1 Co; Cl to 1 Co", 0.35]], "structure_Å": "Si1 0.00 0.00 1.98; H2 1.60 -0.49 1.72; H3 0.24 1.01 3.04; Cl4 -0.98 -1.58 2.92; Co(s) 1.32 -0.38 0.16; Si(s) -0.70 1.07 0.01"}, "run_times": ["a search for a fragment's poses with the learned potential PET-MAD (94 atoms): 169 s on 16 vCPUs (AMD EPYC).", "relaxations with a learned potential, and not DFT (94 atoms): 15 s on one shared H100.", "rev-vdW-DF2 relaxation of a slab, 6 runs (90 to 94 atoms): 25 to 351 s each on 16 vCPUs (AMD EPYC, Intel Xeon).", "rev-vdW-DF2 single point on a slab, with a search for lower electronic states, 3 runs (90 to 94 atoms): 59 to 785 s each on 16 vCPUs (AMD EPYC, Intel Xeon).", "r²SCAN+rVV10 single point on a slab, with a search for lower electronic states, 2 runs (90 to 94 atoms): 132 to 232 s each on 16 vCPUs (AMD EPYC).", "optB88-vdW single point on a slab, with a search for lower electronic states, 2 runs (90 to 94 atoms): 125 to 154 s each on 16 vCPUs (Intel Xeon).", "RPBE single point on a slab, with a search for lower electronic states, 2 runs (90 to 94 atoms): 38 to 56 s each on 16 vCPUs (AMD EPYC).", "rev-vdW-DF2 force constants of an adsorbate by finite differences in the DFT code (94 atoms): 306 s on 16 vCPUs (AMD EPYC)."]}